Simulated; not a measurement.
{"formula": "TiTaMnRu", "space_group": "F-43m", "property": "orbital make-up of the electronic states", "method": {"name": "r²SCAN, with Löwdin's projections of the states", "program": "our DFT code", "known_error": "In our tests on 61 crystals, our DFT code and VASP agreed within 0.05 eV on a centre and 1 point on a share nine times in ten, but another choice of orbitals often changes a share by 10 to 60% of itself, and typically moves a centre by 0.1 eV, or by 0.3 for an early metal's d and 0.7 for a metal's p."}, "notes": ["Our DFT code projects the states on free atoms' orbitals, made orthogonal by Löwdin's method, and our own script averages over energy, so counts and shares are approximate.", "A shell's centre is the mean energy of the middle 80% of its filled states, over all its element's atoms, and its marks are the means around their 10% and 90% points. Its count includes its share of the bonds, so a formally empty shell has one too.", "Energies are from the Fermi level, and states are counted down to −12 eV, or −17 for Ti 3d and Ta 5d. A shell may have gaps between its marks, so its centre is a mean and needn't be a level. Weight in a distant band can pull a mark far out, and the centre too.", "Densities of states are of both spins, and are converged to about 5%, except beside narrow peaks and in dips. Those at the Fermi level are averaged over about 0.1 eV, so beside a steep edge they take in its tail.", "The rest of the states lies in shells that aren't named, such as most elements' outer s, or in no orbital, as between the atoms. Most metals' empty p shells aren't projected on, so their neighbours' counts and shares take in part of that weight.", "These states are calculated without spin–orbit coupling, which would split Ta 5d."], "structure": {"cell": {"a": 6.126}, "sites": [["Ti", "4a", 0, 0, 0], ["Ta", "4b", 0.5, 0.5, 0.5], ["Mn", "4c", 0.25, 0.25, 0.25], ["Ru", "4d", 0.75, 0.75, 0.75]], "relaxed_in": "r²SCAN", "starting_structure": "a calculated one from the Alexandria database"}, "values": {"filled_shells": {"Ti 3d": {"electrons_per_atom": 2.8, "centre_eV": -2.48, "lower_mark_eV": -4.6, "upper_mark_eV": -1.0}, "Ta 5d": {"electrons_per_atom": 3.9, "centre_eV": -3.05, "lower_mark_eV": -4.8, "upper_mark_eV": -1.3}, "Mn 3d": {"electrons_per_atom": 6.0, "centre_eV": -1.68, "lower_mark_eV": -3.7, "upper_mark_eV": -0.9}, "Ru 4d": {"electrons_per_atom": 7.3, "centre_eV": -3.46, "lower_mark_eV": -4.8, "upper_mark_eV": -1.6}}, "states_at_the_fermi_level_per_eV_per_atom": 0.25, "mean_states_per_eV_per_atom_in_ranges_from_the_fermi_level": {"−1.5 to 0 eV": 0.94, "−0.3 to 0 eV": 0.15, "0 to 0.3 eV": 0.27, "0 to 1.5 eV": 1.18}, "shares_at_the_fermi_level_percent": {"Mn 3d": 25, "Ti 3d": 23, "Ta 5d": 15, "Ru 4d": 9, "the rest": 28}, "states_at_the_fermi_level_per_eV_per_atom_of_its_element": {"Ti 3d": 0.23, "Ta 5d": 0.15, "Mn 3d": 0.25, "Ru 4d": 0.089}}, "ground_state": {"method": "r²SCAN", "program": "our DFT code", "energy_above_hull_meV_per_atom": 57, "magnetic_order": "none"}, "notes_on_the_results": {"notes": ["Within 1.5 eV of the Fermi level the density of states, per eV and atom and averaged over about 0.1 eV, is highest (2.61) at +1.10 eV. Within 1.5 eV of the Fermi level it is lowest (0.14) at −0.20 eV."]}, "run_times": {"this_property": ["Our DFT code, r²SCAN single point with density of states (4 atoms, 10×10×10 k-mesh, 19×19×19 k-mesh for the density of states): 17 s on 4 vCPUs (AMD EPYC)."]}}